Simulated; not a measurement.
{"material": "amorphous Al₅₇Si₂₃K₂₀ oxide", "family": "silicate glasses and oxynitrides", "design": {"base": "Al", "second": "K", "second_percent": 20, "third": "Si", "third_percent": 23, "fourth": null, "fourth_percent": 0, "nitrogen": 0}, "nominal_atomic_percent": {"Al": 23.6, "K": 8.28, "O": 58.59, "Si": 9.52}, "method": "One cell of this glass, which learned potentials quenched from the melt and DFT then relaxed. One cell's values scatter about the glass's. Springs kept the hot anions from pairing. So fast a quench leaves more disorder than a real glass has, and the composition may really crystallise or unmix. VASP then calculated the cells in r²SCAN+rVV10 at one k-point, without spin. A cell counts as relaxed if no force is over 0.15 eV/Å. A learned potential proposes how the ions follow a strain or a field, and directions in which it slides are pinned. That can leave one cell's modulus a fifth too high. The moduli are Voigt's averages, an upper bound. Neighbours are counted within 1.32 times the cation's usual distance to its three nearest anions, and their means are over the cations. The mean bond length averages each kind of bond's median. The formation energy is from the elements' crystals and molecules, whose runs had their own cutoff and k-meshes, with no correction. The electrons' responses are plain r²SCAN's. The spectrum is of independent electrons on a finer mesh, with the empty bands raised by HSE06's shift. Tauc's line is fitted where α is 30,000 to 200,000 per cm, and no gap is given where it ends well below the cells' lowest transitions. The index is at 633 nm, from ε∞ in a finite field, with that spectrum's dispersion.", "check_against_measurements": {"summary": "Against measurements on dense films and bulk glasses of oxides and oxynitrides, this method's mean error, and its root-mean-square error in a change, were: density 1% low and 5% (45 cases); Young's modulus 18% low and 21% (29 cases); index 1% high and 3% (34 cases); dielectric constant κ 3% low and 37% (76 cases); Tauc gap 13% low and 23% (31 cases, and 1 with no value). Over amorphous materials of all sorts, they were 1% high and 2% for 50 bond lengths, and 1% high and 13% for 53 coordination numbers. No formation energy or thermal conductivity was compared.", "properties": {"density": {"bar": "met", "least_change_taken_as_resolved": "12%"}, "Young's modulus": {"bar": "missed, with an error in a change of 21% (23% among films), against a bar of 11% and 64% for predicting no change", "least_change_taken_as_resolved": "26%"}, "refractive index": {"bar": "missed, with an error in a change of 4.1% among films, against a bar of 3.5% and 19% for predicting no change", "least_change_taken_as_resolved": "7%"}, "dielectric constant κ": {"bar": "missed, with an error in a change of 37% (45% among films), against a bar of 15% and 90% for predicting no change", "least_change_taken_as_resolved": "45%"}, "Tauc gap": {"bar": "missed, with an error in a change of 23%, against a bar of 9% and 39% for predicting no change", "least_change_taken_as_resolved": "26%"}, "mean bond length": {"bar": "missed, with an error in a change of 2.7% among films, against a bar of 2% and 22% for predicting no change", "least_change_taken_as_resolved": "4%"}, "mean coordination number": {"bar": "missed, with an error in a change of 13% (15% among films), against a bar of 10% and 69% for predicting no change", "least_change_taken_as_resolved": "17%"}}}, "atoms_in_the_cell": {"Al": 24, "K": 8, "O": 60, "Si": 10}, "density_g_per_cm3": 2.31, "youngs_modulus_gpa": 58.58, "mean_coordination": 4.429, "mean_bond_length_angstrom": 2.005, "formation_energy_ev_per_atom": -3.019, "static_dielectric_constant": 5.74, "refractive_index": 1.493, "tauc_gap_ev": 5.675, "bulk_modulus_gpa": 39.493, "shear_modulus_gpa": 23.38, "electronic_dielectric_constant": 2.199, "hse06_gap_between_levels_at_gamma_ev": 5.339, "failures": [], "structure_from_the_learned_potential": {"cubic_cell_side_angstrom": 11.655, "positions_angstrom": {"Al": [[11.028, 3.963, 4.675], [5.89, 2.478, 9.493], [9.473, 8.3, 7.241], [2.742, 3.899, 2.534], [8.764, 10.88, 2.474], [10.288, 7.454, 4.46], [9.612, 8.249, 0.119], [5.144, 5.825, 2.6], [11.489, 7.959, 9.72], [4.448, 4.425, 0.195], [8.241, 3.609, 11.014], [1.601, 3.698, 11.446], [7.434, 4.899, 8.979], [3.438, 1.645, 7.476], [9.095, 10.972, 10.922], [6.618, 7.388, 6.76], [7.346, 8.717, 9.519], [5.935, 4.538, 5.364], [6.801, 6.597, 11.563], [7.804, 7.027, 2.526], [0.276, 10.461, 0.025], [2.129, 5.851, 9.791], [4.687, 1.836, 0.466], [5.886, 1.71, 6.73]], "K": [[7.959, 3.256, 3.511], [0.029, 1.494, 2.234], [10.825, 1.802, 9.412], [4.481, 9.892, 10.95], [2.24, 6.638, 4.688], [4.79, 1.511, 3.786], [4.537, 9.975, 7.036], [9.523, 0.576, 5.514]], "O": [[6.124, 7.243, 2.748], [6.138, 0.803, 9.883], [0.668, 10.158, 1.737], [11.397, 8.66, 3.869], [2.196, 2.508, 6.664], [2.969, 4.838, 11.037], [4.525, 5.082, 6.214], [2.866, 0.71, 8.83], [3.6, 0.729, 11.434], [4.03, 3.174, 1.455], [3.415, 5.523, 2.621], [5.817, 4.636, 3.663], [10.76, 8.553, 8.285], [7.941, 2.412, 0.529], [0.072, 2.298, 4.994], [7.673, 10.204, 3.672], [8.623, 7.814, 3.913], [10.283, 6.753, 10.524], [8.045, 11.269, 0.711], [5.005, 7.318, 7.395], [8.638, 5.481, 2.491], [8.823, 5.192, 7.993], [10.5, 3.688, 2.984], [3.134, 5.604, 8.416], [8.694, 9.249, 10.577], [5.203, 3.106, 10.955], [9.791, 6.846, 6.139], [10.898, 6.012, 3.721], [2.56, 2.923, 4.0], [4.933, 2.519, 8.049], [8.203, 0.937, 2.721], [6.494, 2.92, 5.682], [0.935, 4.551, 5.302], [5.539, 5.641, 0.774], [6.246, 7.782, 10.455], [8.149, 7.386, 0.81], [5.806, 5.175, 8.554], [1.538, 2.157, 10.632], [11.232, 8.923, 11.175], [9.525, 4.262, 5.561], [7.116, 0.652, 7.377], [6.623, 8.642, 5.569], [0.598, 4.889, 10.476], [7.287, 5.813, 6.002], [1.572, 11.049, 10.691], [10.612, 11.577, 11.456], [1.447, 7.396, 9.725], [9.934, 3.959, 10.877], [5.877, 1.022, 1.399], [9.139, 9.384, 5.866], [8.648, 0.107, 9.441], [10.35, 11.056, 3.274], [6.568, 10.139, 8.88], [10.873, 5.631, 1.056], [1.384, 3.653, 1.474], [7.873, 7.887, 7.983], [4.448, 0.795, 6.283], [9.779, 9.251, 1.711], [7.611, 5.267, 10.725], [7.532, 3.159, 9.416]], "Si": [[1.544, 3.016, 5.294], [11.095, 9.736, 2.685], [7.132, 0.013, 8.872], [7.479, 1.078, 1.287], [4.545, 5.755, 7.69], [2.37, 0.763, 10.373], [10.222, 5.186, 2.475], [8.891, 5.437, 6.421], [10.776, 5.31, 11.115], [7.935, 9.101, 4.776]]}}, "structure_relaxed_by_dft": {"cubic_cell_side_angstrom": 11.653, "positions_angstrom": {"Al": [[11.022, 4.003, 4.649], [5.898, 2.463, 9.482], [9.453, 8.317, 7.207], [2.723, 3.934, 2.521], [8.757, 10.859, 2.449], [10.28, 7.428, 4.446], [9.598, 8.242, 0.108], [5.14, 5.842, 2.577], [11.462, 7.97, 9.703], [4.445, 4.428, 0.163], [8.254, 3.596, 11.002], [1.606, 3.719, 11.434], [7.431, 4.899, 8.98], [3.449, 1.635, 7.457], [9.079, 10.962, 10.923], [6.595, 7.393, 6.731], [7.356, 8.696, 9.48], [5.94, 4.528, 5.354], [6.807, 6.582, 11.548], [7.788, 7.02, 2.511], [0.252, 10.471, 0.026], [2.111, 5.857, 9.774], [4.649, 1.845, 0.461], [5.894, 1.68, 6.706]], "K": [[7.938, 3.239, 3.494], [0.02, 1.49, 2.217], [10.872, 1.752, 9.403], [5.231, 10.154, 11.588], [2.502, 6.535, 4.935], [4.716, 1.459, 3.798], [4.311, 9.966, 7.439], [9.533, 0.623, 5.485]], "O": [[6.107, 7.276, 2.691], [6.177, 0.794, 9.884], [0.661, 10.162, 1.725], [11.367, 8.634, 3.832], [2.211, 2.503, 6.637], [2.967, 4.868, 11.022], [4.534, 5.048, 6.223], [2.885, 0.708, 8.818], [3.598, 0.687, 11.439], [4.001, 3.19, 1.432], [3.416, 5.542, 2.625], [5.833, 4.682, 3.657], [10.724, 8.568, 8.275], [7.898, 2.409, 0.516], [0.068, 2.325, 4.967], [7.643, 10.177, 3.617], [8.618, 7.795, 3.889], [10.267, 6.758, 10.518], [7.965, 11.241, 0.674], [4.992, 7.298, 7.382], [8.606, 5.466, 2.458], [8.815, 5.199, 7.993], [10.467, 3.663, 2.961], [3.12, 5.596, 8.4], [8.673, 9.245, 10.57], [5.172, 3.087, 10.929], [9.772, 6.851, 6.126], [10.855, 5.954, 3.734], [2.554, 2.954, 3.982], [4.952, 2.5, 8.033], [8.198, 0.918, 2.686], [6.471, 2.898, 5.645], [0.934, 4.57, 5.313], [5.543, 5.626, 0.757], [6.268, 7.764, 10.428], [8.144, 7.385, 0.8], [5.795, 5.161, 8.579], [1.593, 2.186, 10.618], [11.209, 8.935, 11.158], [9.519, 4.259, 5.561], [7.157, 0.683, 7.374], [6.597, 8.608, 5.516], [0.594, 4.901, 10.47], [7.27, 5.8, 6.002], [1.469, 11.115, 10.641], [10.559, 11.578, 11.537], [1.41, 7.389, 9.684], [9.946, 3.948, 10.894], [5.839, 1.005, 1.386], [9.101, 9.392, 5.839], [8.689, 0.108, 9.434], [10.334, 11.047, 3.268], [6.618, 10.141, 8.863], [10.862, 5.648, 1.056], [1.365, 3.688, 1.462], [7.86, 7.879, 7.943], [4.459, 0.747, 6.294], [9.756, 9.265, 1.688], [7.627, 5.254, 10.724], [7.533, 3.158, 9.41]], "Si": [[1.539, 3.03, 5.281], [11.082, 9.731, 2.67], [7.175, 0.019, 8.853], [7.45, 1.069, 1.269], [4.546, 5.735, 7.698], [2.378, 0.758, 10.358], [10.191, 5.163, 2.454], [8.88, 5.439, 6.416], [10.771, 5.317, 11.11], [7.911, 9.088, 4.738]]}}, "run_times": ["melt and quench on the learned potential PET-MAD-S 1.6 (with VASP's single points, to correct its pressure), 6 runs (98 to 102 atoms): 5,362 to 9,650 s each on 4 vCPUs (AMD EPYC).", "r²SCAN+rVV10 relaxation in VASP, 6 runs (98 to 102 atoms): 242 to 1,609 s each on 16 vCPUs (AMD EPYC, Intel Xeon).", "r²SCAN response to a field in VASP, 4 runs (98 to 102 atoms): 789 to 2,060 s each on 16 vCPUs (AMD EPYC, Intel Xeon).", "r²SCAN response to a field in VASP (again, by damped steps, as the Born charges had missed their sum rule), 4 runs (98 to 102 atoms): 2,034 to 3,134 s each on 16 vCPUs (AMD EPYC).", "r²SCAN+rVV10 force constants in VASP, 4 runs (98 to 102 atoms): 475 to 953 s each on 16 vCPUs (AMD EPYC).", "r²SCAN+rVV10 elastic constants in VASP, 6 runs (98 to 102 atoms): 712 to 1,847 s each on 16 vCPUs (AMD EPYC, Intel Xeon).", "HSE06 levels in VASP, 4 runs (98 to 102 atoms): 127 to 228 s each on 16 vCPUs (AMD EPYC).", "r²SCAN optical spectrum in VASP, 4 runs (98 to 102 atoms): 516 to 1,000 s each on 16 vCPUs (AMD EPYC, Intel Xeon)."]}